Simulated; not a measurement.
{"formula": "Ag4Bi2O5", "space_group": "Pnna", "property": "Bader charges", "method": {"name": "r²SCAN, with Bader's analysis of the density", "program": "our DFT code", "known_error": "In our tests on over 100 crystals, our DFT code's and VASP's mean charges of an element differed by 0.01 e in the median, and by about 0.3 e at most, in perchlorates, where our DFT code's match a calculation with all the electrons."}, "notes": ["Sites are numbered by element in the order of the structure's list, and are given only where an element's atoms differ by 0.05 e or more.", "A Bader charge is not an oxidation state: in a salt it's usually smaller, and in an alloy it also counts how the atoms share the space.", "Our own script averages the atoms' charges, and gives any maximum of the density on a bond between two like atoms of a non-metal or metalloid to those atoms.", "The values leave out spin–orbit coupling.", "The remaining notes are on the crystal's structure and ground state.", "r²SCAN puts Cu's and Ag's filled d levels too high, so such a compound's gap is typically 0.8 to 1.5 eV too narrow, and can close."], "structure": {"cell": {"a": 14.286, "b": 5.836, "c": 8.73}, "sites": [["Ag", "4c", 0.25, 0, 0.0632], ["Ag", "4d", 0.748, 0.25, 0.25], ["Ag", "8e", 0.0795, 0.511, 0.6427], ["Bi", "8e", 0.1114, 0.5039, 0.0845], ["O", "4c", 0.25, 0, 0.563], ["O", "8e", 0.0444, 0.0536, 0.6271], ["O", "8e", 0.115, 0.6359, 0.4185]], "relaxed_in": "r²SCAN", "starting_structure": "a measured one from the Crystallography Open Database"}, "values": {"mean_charges_e": {"Ag": 0.52, "Bi": 1.8, "O": -1.14}, "charges_of_unlike_sites_e": {"Ag1": 0.47, "Ag2": 0.48, "Ag3": 0.57, "O1": -1.14, "O2": -1.17, "O3": -1.11}, "mean_basin_volumes_Å3": {"Ag": 18.9, "Bi": 21.4, "O": 12.7}}, "ground_state": {"method": "r²SCAN", "program": "our DFT code", "energy_above_hull_meV_per_atom": 6, "magnetic_order": "none"}, "run_times": {"this_property": ["Our DFT code, r²SCAN single point with Bader charges (44 atoms, 60 k-points): 32 s on 16 vCPUs (AMD EPYC)."]}}